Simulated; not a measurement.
{"formula": "BaSn2O3", "space_group": "C2/c", "property": "orbital make-up of the electronic states", "method": {"name": "r²SCAN, with Löwdin's projections of the states", "program": "our DFT code", "known_error": "In our tests on 61 crystals, our DFT code and VASP agreed within 0.05 eV on a centre and 1 point on a share nine times in ten, but another choice of orbitals often changes a share by 10 to 60% of itself, and typically moves a centre by 0.1 eV, or by 0.3 for an early metal's d and 0.7 for a metal's p."}, "notes": ["Our DFT code projects the states on free atoms' orbitals, made orthogonal by Löwdin's method, and our own script averages over energy, so counts and shares are approximate.", "A shell's centre is the mean energy of the middle 80% of its filled states, over all its element's atoms, and its marks are the means around their 10% and 90% points. Its count includes its share of the bonds, so a formally empty shell has one too.", "What a shell has below the lowest energy that is counted, as in the 2s bands of N, O and F, is left out, so its count can be short.", "Energies are from the valence-band top, and states are counted down to −12 eV, or −17 for Ba 5p and Sn 5s. A shell may have gaps between its marks, so its centre is a mean and needn't be a level. Weight in a distant band can pull a mark far out, and the centre too.", "The shares of the highest filled and the lowest empty state are means over any states that are degenerate with them. Those within 0.3 eV can differ, since a flatter band nearby can outweigh that state.", "The rest of the states lies in shells that aren't named, such as most elements' outer s, or in no orbital, as between the atoms. Most metals' empty p shells aren't projected on, so their neighbours' counts and shares take in part of that weight.", "The empty d shell of Ba is projected on for the shares, and not for the counts.", "The d shell of Ba is wide enough to take in part of the neighbours' states, so its weight in the filled states can be too high.", "These states are calculated without spin–orbit coupling, which would split Ba 5p and Sn 5p.", "The remaining notes are on the crystal's structure and ground state.", "The gap in r²SCAN is typically 20 to 30% too narrow, by our tests."], "structure": {"cell": {"a": 5.69, "b": 10.822, "c": 8.15, "beta": 90.79}, "sites": [["Ba", "4e", 0, 0.0126, 0.25], ["Sn", "8f", 0.0063, 0.3238, 0.5065], ["O", "4e", 0, 0.6283, 0.25], ["O", "8f", 0.1341, 0.1419, 0.5191]], "relaxed_in": "r²SCAN", "starting_structure": "a calculated one from the Open Quantum Materials Database"}, "values": {"filled_shells": {"Ba 5p": {"electrons_per_atom": 5.9, "centre_eV": -12.35, "lower_mark_eV": -12.5, "upper_mark_eV": -11.7}, "Sn 5s": {"electrons_per_atom": 1.4, "centre_eV": -5.21, "lower_mark_eV": -8.1, "upper_mark_eV": -1.0}, "Sn 5p": {"electrons_per_atom": 1.4, "centre_eV": -3.28, "lower_mark_eV": -5.4, "upper_mark_eV": -0.8}, "O 2p": {"electrons_per_atom": 5.1, "centre_eV": -3.47, "lower_mark_eV": -6.2, "upper_mark_eV": -2.1}}, "shares_within_0.3_eV_of_the_valence_band_top_percent": {"Sn 5p": 33, "Sn 5s": 30, "O 2p": 28, "Ba 5d": 6, "the rest": 3}, "shares_within_0.3_eV_of_the_conduction_band_bottom_percent": {"Sn 5p": 70, "O 2p": 10, "Ba 5d": 6, "Sn 5s": 1, "the rest": 13}, "shares_of_the_highest_filled_state_percent": {"Sn 5s": 34, "Sn 5p": 33, "O 2p": 25, "Ba 5d": 6, "the rest": 2}, "shares_of_the_lowest_empty_state_percent": {"Sn 5p": 70, "O 2p": 10, "Ba 5d": 7, "the rest": 13}}, "ground_state": {"method": "r²SCAN", "program": "our DFT code", "energy_above_hull_meV_per_atom": 83, "magnetic_order": "none"}, "notes_on_the_results": {"notes": ["The highest energy at which Ba 5p holds most of the states is −12.14 eV, and the next band begins 3.60 eV above that.", "The remaining notes are on the crystal's structure and ground state.", "The crystal's relaxation began in space group P-1 with 12 atoms in the primitive cell, and ended within 0.03 Å of the higher symmetry of space group C2/c."]}, "run_times": {"this_property": ["Our DFT code, r²SCAN single point with density of states, 2 runs (12 atoms, 75 k-points, 770-point k-mesh for the density of states): 27 to 29 s each on 16 vCPUs (AMD EPYC).", "Of these, the runs added for the analysis of the shells (methods run: r²SCAN) used 7.7 vCPU-minutes.", "Of these, the runs added for the analysis of the band edges (methods run: r²SCAN) used 7.2 vCPU-minutes.", "A calculation may also rest on runs that weren't added for it."]}}